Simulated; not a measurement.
{"formula": "Ba2GaGeN", "space_group": "P2_1/m", "property": "self-trapping of a carrier as a small polaron", "of": {"carrier": "electron"}, "method": {"name": "r²SCAN+rVV10 supercell at one k-point, searched from several distortions in PBEsol, with the carrier's self-interaction avoided by taking its energy from an orbital of the distorted, neutral cell and its forces from a run with a twentieth of it", "program": "VASP 6.6.1, with our DFT code for the permittivities", "known_error": "In 34 cases in oxides and halides, of which only three were free holes, it agreed with measurement on whether a carrier traps itself."}, "notes": ["A starting distortion around a single atom was calculated for Ba and Ga, and for no other element.", "Only a few of the crystal's bonds and sites were distorted, so a trap elsewhere isn't ruled out."], "caution": "The crystal's structure or ground state is in some doubt; see the notes after the results.", "values": {"trapping_energy_eV": 0.0}, "structure": {"cell": {"a": 7.246, "b": 4.184, "c": 9.265, "beta": 108.86}, "sites": [["Ba", "2e", 0.1887, 0.25, 0.3819], ["Ba", "2e", 0.2033, 0.25, 0.9609], ["Ga", "2e", 0.5398, 0.25, 0.754], ["Ge", "2e", 0.6575, 0.25, 0.297], ["N", "2e", 0.8146, 0.25, 0.8281]], "relaxed_in": "r²SCAN+rVV10", "starting_structure": "a measured one from the Crystallography Open Database"}, "ground_state": {"method": "r²SCAN+rVV10", "program": "our DFT code", "energy_above_hull_meV_per_atom": 0, "magnetic_order": "none"}, "notes_on_the_results": {"notes": ["The supercell has 50 atoms, and its images lie 10.6 Å apart. In that cell, at one mean-value k-point, away from Γ, VASP relaxed four starting distortions with PBEsol, in which none bound the electron, and then the likeliest of them with r²SCAN+rVV10. In r²SCAN+rVV10, at that k-point, the undistorted cell's lowest empty orbital is 59% on Ba, 24% on Ga and 12% on Ge, counting only what lies within spheres about the atoms, which would miss much of it if it is s-like.", "No self-trapped electron was found. From the likeliest starting structure it spread too far to count as localised in both functionals, even when the forces that it exerts on the atoms were artificially increased. So the trapping energy is given as 0. A large polaron, wider than the cell, isn't ruled out.", "The remaining notes are on the crystal's structure and ground state.", "In r²SCAN+rVV10, a gap as narrow as this crystal's is often half the real one, or less."]}, "run_times": {"this_property": ["Our DFT code, r²SCAN single point, 2 runs (10 atoms): 8 s (36 k-points) and 14 s (144 k-points) on 4 vCPUs (AMD EPYC).", "Our DFT code, r²SCAN single point with band energies (10 atoms, 96 k-points, bands at 160 k-points): 14 s on 16 vCPUs (AMD EPYC).", "Our DFT code, r²SCAN single point with band energies, 2 runs (10 atoms, 96 k-points): 13 s (bands at 15 k-points) and 14 s (bands at 22 k-points) on 4 vCPUs (AMD EPYC).", "Our DFT code, r²SCAN DFPT permittivity and Born charges with their ground state (10 atoms, 36 k-points): 2.1 min on 16 vCPUs (AMD EPYC).", "Our DFT code, r²SCAN DFPT Γ-point phonons with their ground state (10 atoms, 36 k-points): 7.4 min on 16 vCPUs (AMD EPYC)."]}}